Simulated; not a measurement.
{"formula": "SrFeTi(PO4)3", "space_group": "R3c", "property": "electric field gradients and quadrupole couplings", "method": {"name": "r²SCAN+U (U = 2.5 eV on Fe and 1.4 eV on Ti)", "program": "dft", "known_error": "In our tests on 74 crystals, none a known magnet or with a U, 83 quadrupole couplings lay typically 10% from the measured ones, but small ones can be far off, and in four salts with nearly degenerate d orbitals Fe's Mössbauer splittings were mostly 1.6 to 3 times too large."}, "notes": ["The gradients are for atoms at rest. Vzz is the tensor's principal value of largest size. A coupling is the size of eQVzz/h, for the isotope's tabulated quadrupole moment Q (Stone, IAEA, INDC(NDS)-0833, 2021). A site's number counts its element's sites in the structure's order.", "The gradients are those of the magnetic state, whose order, uneven filling of the orbitals or slight distortion can give a site a gradient or an asymmetry that the structure's symmetry forbids. Where it makes a site's atoms differ, the largest is given. An NQR line leaves out the hyperfine field of that order, which would split it.", "The remaining notes are on the crystal's structure and ground state.", "In our tests on oxides, the gap in r²SCAN with a U missed measured ones by 0.5 eV on average, and was about as often too wide as too narrow.", "r²SCAN+U can choose the wrong magnetic order, or give one to a crystal that really has none."], "caution": "Some of these results are doubtful; see the notes after them.", "structure": {"cell": {"a": 8.515, "c": 22.605}, "sites": [["Sr", "6a", 0, 0, 0.0006], ["Fe", "6a", 0, 0, 0.1483], ["Ti", "6a", 0, 0, 0.3493], ["P", "18b", -0.0011, 0.2881, 0.2478], ["O", "18b", 0.0386, 0.1935, 0.908], ["O", "18b", 0.0365, 0.2111, 0.1927], ["O", "18b", 0.1616, 0.4649, 0.9706], ["O", "18b", 0.1578, 0.4798, 0.2557]], "relaxed_in": "r²SCAN+U (U = 2.5 eV on Fe and 1.4 eV on Ti)", "starting_structure": "a calculated one from the Materials Project"}, "values": {"sites": {"Sr": {"Vzz_1e21_V_per_m2": -14.1, "asymmetry": 0.0, "isotope": "87Sr", "quadrupole_coupling_size_MHz": 104, "highest_NQR_line_MHz": 17.3}, "Fe": {"Vzz_1e21_V_per_m2": 0.7, "asymmetry": 0.0}, "Ti": {"Vzz_1e21_V_per_m2": -0.53, "asymmetry": 0.0, "Vzz_axis": "along c", "isotope": "49Ti", "quadrupole_coupling_size_MHz": 3.14, "highest_NQR_line_MHz": 0.673}, "P": {"Vzz_1e21_V_per_m2": -1.61, "asymmetry": 0.95}, "O1": {"Vzz_1e21_V_per_m2": 9.48, "asymmetry": 0.33, "isotope": "17O", "quadrupole_coupling_size_MHz": 5.87, "highest_NQR_line_MHz": 1.72}, "O2": {"Vzz_1e21_V_per_m2": 9.49, "asymmetry": 0.22, "isotope": "17O", "quadrupole_coupling_size_MHz": 5.87, "highest_NQR_line_MHz": 1.75}, "O3": {"Vzz_1e21_V_per_m2": 9.6, "asymmetry": 0.14, "isotope": "17O", "quadrupole_coupling_size_MHz": 5.94, "highest_NQR_line_MHz": 1.78}, "O4": {"Vzz_1e21_V_per_m2": 9.55, "asymmetry": 0.37, "isotope": "17O", "quadrupole_coupling_size_MHz": 5.91, "highest_NQR_line_MHz": 1.73}}}, "ground_state": {"method": "r²SCAN+U", "program": "dft", "energy_above_hull_meV_per_atom": 4, "magnetic_order": "antiferromagnetic"}, "notes_on_the_results": {"notes": ["Where the asymmetry is near 1, Vzz's sign and axis say little."]}, "run_times": {"this_property": ["r²SCAN+U single point with electric field gradients (36 atoms, 108 k-points, spin-polarised): 75 s on 16 vCPUs (AMD EPYC)."]}}